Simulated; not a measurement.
{"title": "H₂O breaking the Si–Si back bond of (*Si)₃SiCl, on Si(111), with one Cl on each top Si atom", "sort": "cleavage of a back bond", "process": "chemical etching, by neutral molecules or atoms in a vacuum, with no ions, light or solvent", "equation": "(*Si)₃SiCl + H₂O(g) → (*Si)₂SiCl(OH) + *SiH", "notation": "A star marks an atom that is bound to the rest of the solid, a dot a dangling bond, and (g) one molecule or atom in the gas.", "surface": "Si(111), with one Cl on each top Si atom.", "molecules": ["H₂O, water"], "series": [{"series": "A molecule breaks one of a surface atom's bonds (the proton's relay: none; the surface: Si(111), with one Cl on each top Si atom; the site: 1; the bond: to *Si (a back bond); the atom's end groups: Cl; the atom's bonds to the solid: 3)", "what_changes": "the etchant", "here": "H₂O"}, {"series": "A molecule breaks one of a surface atom's bonds (the etchant: H₂O; the proton's relay: none; the atom's end groups: Cl; the atom's bonds to the solid: 3; the kind of bond: one to the solid)", "what_changes": "the surface and its site, and where an atom has unlike bonds the one that breaks", "here": "Si(111), with one Cl on each top Si atom; site 1; (*Si)₃SiCl; bond to *Si (a back bond)"}, {"series": "A molecule breaks one of a surface atom's bonds (the etchant: H₂O; the proton's relay: none; the surface: Si(111), with one Cl on each top Si atom; the site: 1; the atom's end groups at first: Cl; the kind of bond: one to the solid; the earlier steps' gas: Cl₂)", "what_changes": "the number of earlier steps on that atom", "here": "0, (*Si)₃SiCl, bond to *Si (a back bond)"}, {"series": "A molecule breaks one of a surface atom's bonds (the etchant: H₂O; the proton's relay: none; the surface: Si(111), with one X on each top Si atom; the site: 1; the bond: to *Si (a back bond); the atom's end groups: X; the atom's bonds to the solid: 3)", "what_changes": "the halogen X", "here": "Cl"}], "method": {"slab": "The slab was cut from the bulk crystal, with 3 bilayers and an H-capped back. The lowest bilayer and its H are held. For this record DFT relaxed all but the 27 held atoms of the slab's 72 (Si₅₄H₉Cl₉), in a periodic cell of 11.53 by 11.53 Å at 120° (1.15 nm²) that is 27.5 Å high. The cell's sides and the held atoms' places were set beforehand, with our DFT code, another plane-wave PAW code.", "dft": "Plane-wave PAW DFT in VASP 6.6.1, with a cutoff of 500 eV, a 2×2 mesh of k-points shifted from Γ by 0.5 and 0.5 of a step, Gaussian smearing of 0.01 eV and a dipole correction. Each gas is one molecule in a box, at the same cutoff. The PAW datasets are VASP's Cl_h, H_GW, O_GW_new and Si, whose projectors are applied in real space on slabs. Structures were converged on r²SCAN+rVV10's own forces, to 0.03 eV/Å unless a doubt says otherwise, by our optimiser, in which a learned potential only chooses the next point. Each energy is then a single point from a fresh start, with its total moment held at a whole number. Where a closed shell on a slab had orbitals that polarise easily, or a narrow gap, a start with opposed moments was tried too, and a triplet if that won, if the gap was narrow or, in r²SCAN+rVV10, if one atom had filled and empty levels close together. A molecule with a small gap was tried at other total moments. Other methods began from r²SCAN+rVV10's moments, and on a slab kept an open shell's total. The lowest state is given, and that search can miss a lower one. The values in HSE06-D3(BJ), rev-vdW-DF2 and RPBE are such single points on r²SCAN+rVV10's structures, and not those methods' own minima or saddles. RPBE has no dispersion term, so can put a state that dispersion binds, as it does a large adsorbed molecule, far too high. Short launches in RPBE start each run, seed its spins, and print the charges of r²SCAN+rVV10's orbitals, which they then hold still. Their energies and forces, of which VASP can warn, aren't used. HSE06's exact exchange is on VASP's coarser grid (PRECFOCK = Fast), which by an estimate puts about 1% of such cases off by 0.02 to 0.05 eV, or over 10% of a small value.", "search": "Paths were searched with the potential PET-MAD (PET-MAD-S 1.6, learned from r²SCAN without spin), with D3(BJ) added. From 3 choices of reacting atoms it relaxed 112 poses with the bonds half made, tried to climb from 16 of them to saddles, and drove the bonds from 10 other starts, and found 24 paths, repeats included. 4 of the lowest paths were then tried in DFT. The record gives one that runs downhill from the gas if there is one, and otherwise the lowest, preferring those without side reactions. Each saddle has a negative curvature in DFT, and was followed down on both sides. A lower path, or another reaction altogether, may exist. Any barrier between the gas and the path's start wasn't searched for in DFT. Beside those counts, a second search from 31 new starts, with another learned potential, offered DFT one further path. The lowest product was also sought by a second search, from new starts.", "clusters": "A value “on a cluster” is the slab's in HSE06-D3(BJ), plus the named method's less HSE06-D3(BJ)'s on H17ClOSi7, which is cut from each structure around the reacting atoms, with H on its 15 cut bonds. A gas is its own cluster. Those runs are PySCF's, all-electron and scalar-relativistic (X2C), with density fitting and no counterpoise correction. The functionals are in x2c-TZVPPall with added diffuse functions, and the VV10 and rVV10 terms are evaluated on densities that were converged without them. CCSD(T) is on restricted Hartree–Fock orbitals in x2c-TZVPPall, with a frozen core, and without the empty natural orbitals that MP2 and HSE06 hardly fill. MP2 adds those orbitals and the step to x2c-QZVPPall with diffuse functions, without extrapolating. Whatever the cluster leaves out, such as most of a molecule's binding by dispersion, stays the hybrid's. As a test of the cut, the change from r²SCAN+rVV10 to HSE06-D3(BJ) in the barrier differs by 0.00 eV between cluster and slab, or 0% of that value. In six steps of deposition, ωB97M-V's values on a cluster lay a mean 0.07 eV (6%) from its values on the whole slab in our DFT code, mostly binding more, and 0.19 eV (25%) for one adsorption.", "zero_point_terms": "They are harmonic, from the vibrations of 11 atoms at and around the reacting bonds, with all the others held. DFT's are from central differences of 0.03 Å, which soften the turning of an X–H, so that a free H₂'s or HF's reads up to about 200i cm⁻¹. "}, "known_errors": ["Where 17 saddles from the same search were set against experiments, mostly for small molecules on silicon and metals, r²SCAN+rVV10's energy from the gas was off by 0.38 eV on average (70% of their mean size), and too low in 16. Against seven measured activation energies of eliminations from silanes, halodisilanes and germanes in the gas, r²SCAN+rVV10 with zero-point terms was off by 0.18 eV on average (8%), and missed our mark on the changes between like reactions (0.28 eV off, or about 100% of their mean size). On those molecules ωB97M-V (7%) and CCSD(T) (5%) met our marks. The highest step of one atom's removal didn't predict the measured activation energies of eight whole etches of Si and SiO₂, and missed our mark. Three of those, all by halogens or their atoms, had a stage for which no path to a stable product was found, and the other five were off by 0.8 eV on average (about 80%). These checks, and any counts of repeated searches, are from calculations in our DFT code, another code. The quickest 26 of 28 steps that were searched afresh in both codes had the same sort of outcome, though in one a search found only a part of the path. Their r²SCAN+rVV10 barriers and other energies differed by a mean 0.018 eV (under 2%), and by at most 0.05 eV but for two reaction energies (0.13 and 0.28 eV), whose searches probably found different products. The other 2 weren't compared.", "In a random 44 steps with a whole barrier, a harder search from another seed moved that by a mean 0.04 eV (3%), and lowered no highest saddle by over 0.05 eV, but in two it found only a barrier 0.3 or 0.5 eV (5 or 48%) higher. Of eight with a partial or stray path, it lowered one by 1.05 eV (75% of those barriers' mean). Of 11 with no barrier, it gave a saddle in one. ", "Energies are electronic ones, extrapolated to no smearing, with no zero-point, thermal or entropy terms and no spin–orbit coupling. They hold for this slab and coverage, and the slab's size wasn't varied for this case."], "reacting_bonds": {"mechanism_searched": "The reacting Si atom gains OH, and the Si atom from which it parts gains H.", "site_and_mechanism": "directly", "bonds_to_form": ["Si46–O73", "Si37–H74"], "bonds_to_break": ["O73–H74", "Si46–Si37"]}, "outcome": "Two saddles were found on the path.", "values": [{"quantity": "barrier", "definition": "The energy of saddle 2 less that of the path's start. It's the path's largest rise from a minimum to a later saddle.", "eV": {"r²SCAN+rVV10": 2.22, "CCSD(T) on a cluster": 2.5, "HSE06-D3(BJ)": 2.37, "rev-vdW-DF2": 2.16, "RPBE": 2.8, "ωB97M-V on a cluster": 2.38}, "agreement": "The slab's 3 methods with dispersion span 0.21 eV, or 9% of r²SCAN+rVV10's value.", "zero_point_term_to_add_eV": {"r²SCAN+rVV10": -0.08}}, {"quantity": "saddle's energy from the gas", "definition": "The energy of saddle 2 less that of the reactants apart. It's negative where the saddle lies below the gas's level.", "eV": {"r²SCAN+rVV10": 2.08, "CCSD(T) on a cluster": 2.41, "HSE06-D3(BJ)": 2.26, "rev-vdW-DF2": 2.06, "RPBE": 2.86, "ωB97M-V on a cluster": 2.28}, "agreement": "The slab's 3 methods with dispersion agree on the sign, and span 0.20 eV, or 10% of r²SCAN+rVV10's value. RPBE, without dispersion, has the same sign as r²SCAN+rVV10.", "zero_point_term_to_add_eV": {"r²SCAN+rVV10": -0.06}}, {"quantity": "reverse barrier", "definition": "The energy of saddle 2 less that of the path's end. It's the largest such rise on the way back from the path's end.", "eV": {"r²SCAN+rVV10": 1.68, "CCSD(T) on a cluster": 1.91, "HSE06-D3(BJ)": 1.7, "rev-vdW-DF2": 1.61, "RPBE": 1.63, "ωB97M-V on a cluster": 1.92}, "agreement": "The slab's 3 methods with dispersion span 0.09 eV, or 5% of r²SCAN+rVV10's value.", "zero_point_term_to_add_eV": {"r²SCAN+rVV10": -0.08}}, {"quantity": "largest rise", "definition": "Each method's own largest rise from one state to a later one, between the reactants and the products, among the states that it calculated. In r²SCAN+rVV10 it's from the path's start to saddle 2.", "eV": {"r²SCAN+rVV10": 2.22, "CCSD(T) on a cluster": 2.5, "HSE06-D3(BJ)": 2.37, "rev-vdW-DF2": 2.16, "RPBE": 2.86, "ωB97M-V on a cluster": 2.38}, "agreement": "The slab's 3 methods with dispersion span 0.21 eV, or 9% of r²SCAN+rVV10's value.", "zero_point_term_to_add_eV": {"r²SCAN+rVV10": -0.08}}, {"quantity": "adsorption energy", "definition": "The energy of the path's start less that of the reactants apart. It's negative where the gas binds, before it reacts. Only places near the reacting sites were searched.", "eV": {"r²SCAN+rVV10": -0.14, "CCSD(T) on a cluster": -0.09, "HSE06-D3(BJ)": -0.11, "rev-vdW-DF2": -0.1, "RPBE": 0.06, "ωB97M-V on a cluster": -0.1}, "agreement": "The slab's 3 methods with dispersion agree on the sign, and span 0.04 eV, or 29% of r²SCAN+rVV10's value. RPBE, without dispersion, has the opposite sign to r²SCAN+rVV10.", "zero_point_term_to_add_eV": {"r²SCAN+rVV10": 0.02}}, {"quantity": "reaction energy", "definition": "The energy of the path's end less that of the reactants apart. It's negative where the step releases energy. The product is the minimum in which this path ends, and may not be the lowest.", "eV": {"r²SCAN+rVV10": 0.4, "CCSD(T) on a cluster": 0.5, "HSE06-D3(BJ)": 0.56, "rev-vdW-DF2": 0.45, "RPBE": 1.23, "ωB97M-V on a cluster": 0.36}, "agreement": "The slab's 3 methods with dispersion agree on the sign, and span 0.16 eV, or 40% of r²SCAN+rVV10's value. RPBE, without dispersion, has the same sign as r²SCAN+rVV10.", "zero_point_term_to_add_eV": {"r²SCAN+rVV10": 0.02}}], "rate_constants": {"about": "log₁₀ of rates in s⁻¹ over one saddle at one site, by harmonic transition-state theory. Each takes its method's energies, and r²SCAN+rVV10's quantum vibrations of the atoms that the zero-point terms cover, with those under 50 cm⁻¹ raised to that. The spread is that of the methods with dispersion. It isn't the whole error, since tunnelling, other paths, anharmonic motion and the other atoms' entropy are left out. None is given where a barrier is too low for the theory, or from a molecule that the method binds by under 3kT. They haven't been checked against measurements, and aren't rates of growth or etching.", "tables": [{"of": "From the gas over saddle 2. It's for a free site and an ideal gas at 1 Torr, and holds while adsorbed molecules mostly desorb again. None is given where they would mostly fill the site.", "rates": [{"celsius": 25, "log10_per_second": {"r²SCAN+rVV10": -31.8, "CCSD(T) on a cluster": -37.4, "HSE06-D3(BJ)": -34.8, "rev-vdW-DF2": -31.4, "RPBE": -45.0, "ωB97M-V on a cluster": -35.1}, "spread_in_decades": 6.0}, {"celsius": 250, "log10_per_second": {"r²SCAN+rVV10": -17.2, "CCSD(T) on a cluster": -20.4, "HSE06-D3(BJ)": -18.9, "rev-vdW-DF2": -17.0, "RPBE": -24.7, "ωB97M-V on a cluster": -19.1}, "spread_in_decades": 3.4}, {"celsius": 600, "log10_per_second": {"r²SCAN+rVV10": -9.3, "CCSD(T) on a cluster": -11.2, "HSE06-D3(BJ)": -10.3, "rev-vdW-DF2": -9.2, "RPBE": -13.8, "ωB97M-V on a cluster": -10.4}, "spread_in_decades": 2.0}]}, {"of": "From the path's start over saddle 2. The molecule can desorb instead, so this doesn't rank gases by how readily they react.", "rates": [{"celsius": 25, "log10_per_second": {"r²SCAN+rVV10": -25.8, "CCSD(T) on a cluster": null, "HSE06-D3(BJ)": -28.4, "rev-vdW-DF2": -24.9, "RPBE": null, "ωB97M-V on a cluster": null}}]}, {"of": "Backwards from the path's end over saddle 2.", "rates": [{"celsius": 25, "log10_per_second": {"r²SCAN+rVV10": -14.4, "CCSD(T) on a cluster": -18.3, "HSE06-D3(BJ)": -14.8, "rev-vdW-DF2": -13.2, "RPBE": -13.6, "ωB97M-V on a cluster": -18.4}, "spread_in_decades": 5.2}, {"celsius": 250, "log10_per_second": {"r²SCAN+rVV10": -2.6, "CCSD(T) on a cluster": -4.8, "HSE06-D3(BJ)": -2.8, "rev-vdW-DF2": -1.9, "RPBE": -2.1, "ωB97M-V on a cluster": -4.9}, "spread_in_decades": 3.0}, {"celsius": 600, "log10_per_second": {"r²SCAN+rVV10": 3.7, "CCSD(T) on a cluster": 2.4, "HSE06-D3(BJ)": 3.6, "rev-vdW-DF2": 4.1, "RPBE": 4.0, "ωB97M-V on a cluster": 2.4}, "spread_in_decades": 1.7}]}]}, "notes": ["A separate search over sites and conformers found no product of this equation alone that lies more than 0.05 eV below this path's."], "states": {"about": "All of these are r²SCAN+rVV10's, unless a key names another method. An atom's number is its place in the cell, and a bonded neighbour is any atom within about 1.3 times the sum of the covalent radii, which at a saddle can be a mere contact. Energies count from the surface before the step, with any arriving gas far away. An imaginary wavenumber is from DFT's curvature along a direction that the optimiser's model gave, so its size is roughly a lower limit. Stiff vibrations are the harmonic ones above 1300 cm⁻¹, of the atoms around the reacting bonds alone. A slab's gap and edges are those of the whole thin slab at its k-points, surface states and underside included, so they aren't the material's own. Those points omit Γ, so they can overstate even the slab's gap, and serve only to compare states. Where a molecule has no bound empty level, its LUMO is a state of its box. The dipole is the whole cell's, and is positive where its positive end is on top. Bader's charges are left out where their basins were doubtful, and on a slab with covalent bonds between like atoms, where their signs can mislead. Hirshfeld's are on another scale, and are usually several times smaller. ", "in_order": [{"state": "the surface before the step", "is": "a minimum", "lengths_Å": {"Si46–Si37": 2.35}, "bonded_neighbours_Å": {"Si37": "Si50 2.35, Si46 2.35, Si49 2.35, Si31 2.35", "Si46": "Cl64 2.06, Si37 2.35, Si45 2.35, Si43 2.35"}, "hirshfeld_charges_e": {"Si37": -0.02, "Si46": 0.1}, "gap_eV": {"r²SCAN+rVV10": 1.32, "HSE06-D3(BJ)": 1.76}, "band_edges_from_the_vacuum_eV": {"r²SCAN+rVV10": {"highest_filled": -6.03, "lowest_empty": -4.71}, "HSE06-D3(BJ)": {"highest_filled": -6.33, "lowest_empty": -4.57}}, "dipole_e_Å": -0.68}, {"state": "the arriving gas", "is": "a molecule of H₂O", "lengths_Å": {"O73–H74": 0.96}, "stiff_vibrations_per_cm": [1629, 3778, 3882], "bonded_neighbours_Å": {"O73": "H74 0.96, H75 0.96", "H74": "O73 0.96"}, "hirshfeld_charges_e": {"O73": -0.31, "H74": 0.15}, "homo_lumo_gap_eV": {"r²SCAN+rVV10": 7.19, "HSE06-D3(BJ)": 7.95}}, {"state": "the path's start", "is": "a minimum", "energy_eV": -0.14, "lengths_Å": {"Si46–O73": 5.17, "Si37–H74": 5.02, "O73–H74": 0.96, "Si46–Si37": 2.35}, "stiff_vibrations_per_cm": [1629, 3765, 3861], "bonded_neighbours_Å": {"Si37": "Si46 2.35, Si50 2.35, Si49 2.35, Si31 2.35", "Si46": "Cl64 2.06, Si43 2.35, Si37 2.35, Si45 2.35", "O73": "H75 0.96, H74 0.96", "H74": "O73 0.96"}, "hirshfeld_charges_e": {"Si37": -0.02, "Si46": 0.09, "O73": -0.32, "H74": 0.09}, "gap_eV": {"r²SCAN+rVV10": 1.33, "HSE06-D3(BJ)": 1.76}, "dipole_e_Å": -1.0}, {"state": "saddle 1", "is": "a saddle", "energy_eV": 0.86, "lengths_Å": {"Si46–O73": 1.92, "Si37–H74": 2.9, "O73–H74": 1.0, "Si46–Si37": 2.43}, "angles_deg": {"H74–O73–Si46": 132, "Si37–Si46–O73": 83, "O73–H74–Si37": 81, "Si46–Si37–H74": 60}, "stiff_vibrations_per_cm": [1554, 3062, 3653], "bonded_neighbours_Å": {"Si37": "Si50 2.34, Si31 2.35, Si49 2.36, Si46 2.43", "Si46": "O73 1.92, Cl64 2.20, Si45 2.36, Si43 2.41, Si37 2.43", "O73": "H75 0.97, H74 1.00, Si46 1.92", "H74": "O73 1.00"}, "hirshfeld_charges_e": {"Si37": -0.03, "Si46": 0.14, "O73": -0.17, "H74": 0.1}, "gap_eV": {"r²SCAN+rVV10": 1.33, "HSE06-D3(BJ)": 1.76}, "dipole_e_Å": -0.44}, {"state": "intermediate 1", "is": "a minimum", "energy_eV": 0.86, "lengths_Å": {"Si46–O73": 1.9, "Si37–H74": 2.83, "O73–H74": 1.0, "Si46–Si37": 2.43}}, {"state": "saddle 2", "is": "a saddle", "energy_eV": 2.08, "lengths_Å": {"Si46–O73": 1.74, "Si37–H74": 1.74, "O73–H74": 1.16, "Si46–Si37": 3.27}, "angles_deg": {"H74–O73–Si46": 90, "Si37–Si46–O73": 62, "O73–H74–Si37": 173, "Si46–Si37–H74": 35}, "imaginary_wavenumber_per_cm": 730, "stiff_vibrations_per_cm": [1533, 3552], "bonded_neighbours_Å": {"Si37": "H74 1.74, Si31 2.29, Si49 2.32, Si50 2.33", "Si46": "O73 1.74, Cl64 2.06, Si43 2.35, Si45 2.35", "O73": "H75 0.98, H74 1.16, Si46 1.74", "H74": "O73 1.16, Si37 1.74"}, "hirshfeld_charges_e": {"Si37": -0.09, "Si46": 0.22, "O73": -0.17, "H74": 0.03}, "gap_eV": {"r²SCAN+rVV10": 1.08, "HSE06-D3(BJ)": 1.5}, "dipole_e_Å": -0.53}, {"state": "the path's end", "is": "a minimum", "energy_eV": 0.4, "lengths_Å": {"Si46–O73": 1.66, "Si37–H74": 1.51, "O73–H74": 2.22, "Si46–Si37": 3.09}, "stiff_vibrations_per_cm": [1977, 3769], "bonded_neighbours_Å": {"Si37": "H74 1.51, Si31 2.32, Si50 2.33, Si49 2.33", "Si46": "O73 1.66, Cl64 2.07, Si43 2.37, Si45 2.37", "O73": "H75 0.97, Si46 1.66", "H74": "Si37 1.51"}, "hirshfeld_charges_e": {"Si37": 0.06, "Si46": 0.23, "O73": -0.25, "H74": -0.09}, "gap_eV": {"r²SCAN+rVV10": 1.42, "HSE06-D3(BJ)": 1.85}, "dipole_e_Å": -0.56}]}, "structures": {"about": "Positions in Å of the reacting groups and the atoms that hold them, with the vacuum along +z. The minima and saddles are r²SCAN+rVV10's. The slab is periodic in its plane, so two bonded atoms may be printed a cell apart.", "the path's start": "Si31 5.77 5.55 11.41; Si37 5.76 5.55 13.77; Si43 1.92 5.55 13.76; Si45 3.84 2.22 13.77; Si46 3.84 4.44 14.53; Si49 7.68 4.43 14.53; Si50 5.76 7.77 14.54; Cl64 3.84 4.44 16.59; O73 5.62 3.17 19.21; H74 5.88 3.44 18.32; H75 4.86 2.60 19.06", "saddle 1": "Si31 5.75 5.53 11.41; Si37 5.72 5.51 13.77; Si43 1.99 5.51 13.82; Si45 3.85 2.22 13.83; Si46 3.86 4.36 14.82; Si49 7.74 4.46 14.40; Si50 5.77 7.73 14.50; Cl64 2.50 4.01 16.52; O73 5.04 4.31 16.33; H74 6.03 4.36 16.41; H75 4.64 3.89 17.11", "saddle 2": "Si31 5.76 5.55 11.32; Si37 5.78 5.57 13.61; Si43 1.89 5.53 13.91; Si45 3.82 2.20 13.89; Si46 3.30 4.12 15.16; Si49 7.67 4.48 14.41; Si50 5.82 7.75 14.43; Cl64 2.31 3.51 16.85; O73 4.50 4.92 16.12; H74 5.06 5.24 15.16; H75 5.10 4.39 16.68", "the path's end": "Si31 5.86 5.60 11.31; Si37 5.79 5.56 13.63; Si43 1.83 5.48 13.89; Si45 3.75 2.17 13.89; Si46 3.43 4.20 15.09; Si49 7.62 4.40 14.49; Si50 5.69 7.72 14.49; Cl64 2.61 3.72 16.93; O73 4.77 4.98 15.68; H74 4.49 4.80 13.49; H75 4.88 5.02 16.63"}, "run_times": ["search for the step's paths with the learned potential PET-MAD and D3(BJ) (75 atoms): 1,766 s on 16 vCPUs (AMD EPYC).", "starts for a second search with the learned potential PET-MAD and D3(BJ) (75 atoms): 165 s on 8 vCPUs (AMD EPYC).", "searches for saddles and their ends with a learned potential, and not DFT (75 atoms): 125 s on one shared H100.", "single points on a second search's paths with the learned potential PET-MAD and D3(BJ) (75 atoms): 34 s on 4 vCPUs (Intel Xeon).", "search for the lowest product with the learned potential PET-MAD and D3(BJ) (75 atoms): 147 s on 16 vCPUs (AMD EPYC).", "first guesses at the step's saddles with the learned potential PET-MAD and D3(BJ) (75 atoms): 194 s on 16 vCPUs (AMD EPYC).", "relaxations with a learned potential, and not DFT (75 atoms): 43 s on one shared H100.", "checks of the proposed structures with the learned potential PET-MAD and D3(BJ) (75 atoms): 29 s on 8 vCPUs (Intel Xeon).", "single points of a molecule or a capped cluster in HSE06-D3(BJ), ωB97M-V, r²SCAN+rVV10, in a triple-zeta basis, in PySCF, 6 runs (3 to 26 atoms): 12 to 276 s each on 8 vCPUs (AMD EPYC).", "CCSD(T) of a molecule or a capped cluster in a triple-zeta basis, with MP2 in a quadruple-zeta one, in PySCF, 5 runs (23 to 26 atoms): 612 to 1,732 s each on 16 vCPUs (AMD EPYC, Intel Xeon).", "CCSD(T) of a molecule or a capped cluster in a triple-zeta basis, with MP2 in a quadruple-zeta one, in PySCF (3 atoms): 6 s on 8 vCPUs (AMD EPYC)."]}